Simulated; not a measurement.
{"material": "amorphous Al₀.₅Zr₀.₅O₁.₀₇N₀.₄₆ on GaN", "family": "amorphous insulators on GaN and silicon carbide", "design": {"channel": "GaN", "host": "Zr", "guest": "Al", "share": 0.5, "nitrogen": 0.3}, "what": "one periodic stack of amorphous Al₀.₅Zr₀.₅O₁.₀₇N₀.₄₆ and GaN(0001), with two interfaces", "formula": "Al24Ga120Zr24H18N144O57", "method": "Quenched from the melt with the learned potential PET-MAD, and partly relaxed in r²SCAN with the channel's inner planes held. The barriers use this stack's line-up, HSE06 edges for the channel, and dielectric-dependent PBE0 edges for the vibrating glass. The channel is two mirrored halves, whose backs are capped with hydrogen and face each other across a gap.", "check_against_measurements": {"summary": "Barriers for holes were compared with 18 photoemission values from three groups, mostly of simple oxides on GaN. A change of insulator within one group's values was 0.63 eV off, against 1.03 eV for predicting no change, but among the metal oxides alone it was hardly better than predicting no change. Barriers for electrons failed the same check (1.6 eV off, no better than no change), and oxynitrides, the interface's own dipole and the other properties are unchecked.", "properties": {"barrier for holes": {"bar": "missed, with an error in a change of 0.63 eV, where 0.5 was allowed and predicting no change gives 1.03", "least_change_taken_as_resolved": "0.65 eV"}}, "failed": {"barrier for electrons": "an error in a change of 1.63 eV, against a bar of 0.50 and 1.60 for predicting no change"}}, "known_limit": "Against 12 measured cases on GaN and SiC, ten of this method's conduction edges were within about 0.8 eV, as often high as low. MgO's was about 3 eV too low, and that of an oxide of Al and Ti 1.5 eV too high. So a change in the barrier for electrons between insulators was no better than predicting none.", "caveats": ["By our own rule, a cell is partly crystallised if its cations' strongest Bragg peak is over half a perfect crystal's. Glassy ones have 0.15 to 0.4 of it, and some lie between.", "The hybrid's gaps of these glasses can miss those of real films by about 2 eV either way. Silica's is 9.9 eV against a measured 8.9 (Afanas'ev and Stesmans, 2000), and MgO's barriers on GaN are 2.3 eV for holes and 0.1 for electrons, against a measured 1.2 and 2.8 (Supardan and colleagues, 2019)."], "against_photoemission": "This very pair wasn't compared. In the check's Al₂O₃ on GaN, the insulator's conduction edge over the channel's valence edge is 0.13 eV above the median of 3 series of measurements (whose values span 0.8 eV), and the barrier for holes is within 0.1 eV of the median of 2 series of measurements (whose values span 0.8 eV). In the check's Al₀.₆₄Ti₀.₃₆O₁.₆₈ on GaN, the insulator's conduction edge over the channel's valence edge is 1.55 eV above one group's measured value, and the barrier for holes is 0.66 eV above one group's measured value. In the check's ZrO₂ on GaN, the insulator's conduction edge over the channel's valence edge is 0.32 eV below one group's measured value, and the barrier for holes is 0.75 eV above one group's measured value. Nitrogen moves the valence edge, and this design may miss by another amount.", "quench_ps": 13.8, "partly_crystallised": false, "strongest_bragg_peak_of_the_cations": 0.203, "barriers_ev": {"electrons": 1.45, "holes": -0.207}, "r2scan_gap_at_one_k_point_ev": 1.39, "largest_force_left_ev_angstrom": 0.058, "structure_from_learned_potential": {"lattice_angstrom": [[9.567, 5.524, 0.0], [-9.567, 5.524, 0.0], [0.0, 0.0, 46.805]], "sites_fractional": [["Ga", 0.9992, 0.5055, 0.5989], ["Ga", 0.1688, 0.8378, 0.5971], ["Ga", 0.999, 0.0031, 0.601], ["Ga", 0.16, 0.3366, 0.6013], ["Ga", 0.3355, 0.6749, 0.5981], ["Ga", 0.3265, 0.1686, 0.5986], ["Ga", 0.4994, 0.5037, 0.5931], ["Ga", 0.668, 0.8403, 0.5978], ["Ga", 0.4999, 0.0062, 0.6009], ["Ga", 0.6686, 0.3388, 0.6009], ["Ga", 0.8368, 0.6718, 0.5972], ["Ga", 0.8333, 0.174, 0.602], ["N", 0.1671, 0.6696, 0.5846], ["N", 0.3354, 0.0069, 0.585], ["N", 0.1621, 0.1723, 0.5863], ["N", 0.3307, 0.5021, 0.5869], ["N", 0.5019, 0.8408, 0.5852], ["N", 0.4987, 0.3354, 0.5869], ["N", 0.6664, 0.6706, 0.5851], ["N", 0.8355, 0.0078, 0.5866], ["N", 0.6668, 0.1719, 0.5867], ["N", 0.8311, 0.5026, 0.585], ["N", 0.0021, 0.8401, 0.5852], ["N", 0.9982, 0.3375, 0.5859], ["Ga", 0.1661, 0.6666, 0.5433], ["Ga", 0.3344, 0.0007, 0.5437], ["Ga", 0.1654, 0.1672, 0.5443], ["Ga", 0.3307, 0.4996, 0.5435], ["Ga", 0.5003, 0.8351, 0.5437], ["Ga", 0.5004, 0.3317, 0.5436], ["Ga", 0.668, 0.6684, 0.5428], ["Ga", 0.8348, 0.0025, 0.5445], ["Ga", 0.6671, 0.167, 0.5448], ["Ga", 0.8331, 0.4995, 0.5437], ["Ga", 0.001, 0.8351, 0.5436], ["Ga", 0.9991, 0.3331, 0.5444], ["N", 0.0, 0.5, 0.5303], ["N", 0.1667, 0.8333, 0.5303], ["N", 0.0, 0.0, 0.5303], ["N", 0.1667, 0.3333, 0.5303], ["N", 0.3333, 0.6667, 0.5303], ["N", 0.3333, 0.1667, 0.5303], ["N", 0.5, 0.5, 0.5303], ["N", 0.6667, 0.8333, 0.5303], ["N", 0.5, 0.0, 0.5303], ["N", 0.6667, 0.3333, 0.5303], ["N", 0.8333, 0.6667, 0.5303], ["N", 0.8333, 0.1667, 0.5303], ["Ga", 0.0, 0.5, 0.4885], ["Ga", 0.1667, 0.8333, 0.4885], ["Ga", 0.0, 0.0, 0.4885], ["Ga", 0.1667, 0.3333, 0.4885], ["Ga", 0.3333, 0.6667, 0.4885], ["Ga", 0.3333, 0.1667, 0.4885], ["Ga", 0.5, 0.5, 0.4885], ["Ga", 0.6667, 0.8333, 0.4885], ["Ga", 0.5, 0.0, 0.4885], ["Ga", 0.6667, 0.3333, 0.4885], ["Ga", 0.8333, 0.6667, 0.4885], ["Ga", 0.8333, 0.1667, 0.4885], ["N", 0.1667, 0.6667, 0.4748], ["N", 0.3333, 1.0, 0.4748], ["N", 0.1667, 0.1667, 0.4748], ["N", 0.3333, 0.5, 0.4748], ["N", 0.5, 0.8333, 0.4748], ["N", 0.5, 0.3333, 0.4748], ["N", 0.6667, 0.6667, 0.4748], ["N", 0.8333, 1.0, 0.4748], ["N", 0.6667, 0.1667, 0.4748], ["N", 0.8333, 0.5, 0.4748], ["N", 0.0, 0.8333, 0.4748], ["N", 1.0, 0.3333, 0.4748], ["Ga", 0.1667, 0.6667, 0.433], ["Ga", 0.3333, 1.0, 0.433], ["Ga", 0.1667, 0.1667, 0.433], ["Ga", 0.3333, 0.5, 0.433], ["Ga", 0.5, 0.8333, 0.433], ["Ga", 0.5, 0.3333, 0.433], ["Ga", 0.6667, 0.6667, 0.433], ["Ga", 0.8333, 1.0, 0.433], ["Ga", 0.6667, 0.1667, 0.433], ["Ga", 0.8333, 0.5, 0.433], ["Ga", 0.0, 0.8333, 0.433], ["Ga", 1.0, 0.3333, 0.433], ["N", 0.0, 0.5, 0.4193], ["N", 0.1667, 0.8333, 0.4193], ["N", 0.0, 0.0, 0.4193], ["N", 0.1667, 0.3333, 0.4193], ["N", 0.3333, 0.6667, 0.4193], ["N", 0.3333, 0.1667, 0.4193], ["N", 0.5, 0.5, 0.4193], ["N", 0.6667, 0.8333, 0.4193], ["N", 0.5, 0.0, 0.4193], ["N", 0.6667, 0.3333, 0.4193], ["N", 0.8333, 0.6667, 0.4193], ["N", 0.8333, 0.1667, 0.4193], ["Ga", 0.0, 0.5, 0.3775], ["Ga", 0.1667, 0.8333, 0.3775], ["Ga", 0.0, 0.0, 0.3775], ["Ga", 0.1667, 0.3333, 0.3775], ["Ga", 0.3333, 0.6667, 0.3775], ["Ga", 0.3333, 0.1667, 0.3775], ["Ga", 0.5, 0.5, 0.3775], ["Ga", 0.6667, 0.8333, 0.3775], ["Ga", 0.5, 0.0, 0.3775], ["Ga", 0.6667, 0.3333, 0.3775], ["Ga", 0.8333, 0.6667, 0.3775], ["Ga", 0.8333, 0.1667, 0.3775], ["N", 0.1667, 0.6667, 0.3638], ["N", 0.3333, 1.0, 0.3638], ["N", 0.1667, 0.1667, 0.3638], ["N", 0.3333, 0.5, 0.3638], ["N", 0.5, 0.8333, 0.3638], ["N", 0.5, 0.3333, 0.3638], ["N", 0.6667, 0.6667, 0.3638], ["N", 0.8333, 1.0, 0.3638], ["N", 0.6667, 0.1667, 0.3638], ["N", 0.8333, 0.5, 0.3638], ["N", 0.0, 0.8333, 0.3638], ["N", 1.0, 0.3333, 0.3638], ["H", 0.3333, 1.0, 0.342], ["H", 0.1667, 0.1667, 0.342], ["H", 0.3333, 0.5, 0.342], ["H", 0.5, 0.8333, 0.342], ["H", 0.6667, 0.6667, 0.342], ["H", 0.6667, 0.1667, 0.342], ["H", 0.8333, 0.5, 0.342], ["H", 0.0, 0.8333, 0.342], ["H", 1.0, 0.3333, 0.342], ["Ga", 0.0012, 0.4992, 0.9991], ["Ga", 0.1702, 0.8322, 0.9998], ["Ga", 0.0025, 0.0014, 0.0037], ["Ga", 0.1691, 0.3368, 0.0008], ["Ga", 0.3326, 0.6646, 0.9994], ["Ga", 0.3337, 0.1685, 0.0014], ["Ga", 0.5017, 0.5025, 0.998], ["Ga", 0.664, 0.8339, 0.0], ["Ga", 0.5011, 0.9992, 0.9991], ["Ga", 0.6646, 0.3347, 0.001], ["Ga", 0.8379, 0.6714, 0.0008], ["Ga", 0.8298, 0.1643, 0.9995], ["N", 0.1643, 0.665, 0.0137], ["N", 0.3347, 0.001, 0.0129], ["N", 0.1689, 0.1708, 0.015], ["N", 0.3364, 0.5002, 0.0139], ["N", 0.4995, 0.8337, 0.0141], ["N", 0.5002, 0.3364, 0.0138], ["N", 0.6677, 0.668, 0.013], ["N", 0.8326, 0.9996, 0.0135], ["N", 0.6645, 0.1674, 0.0135], ["N", 0.8334, 0.5014, 0.0131], ["N", 0.0055, 0.8345, 0.0144], ["N", 0.9988, 0.3305, 0.013], ["Ga", 0.1665, 0.6662, 0.0553], ["Ga", 0.3337, 0.9998, 0.0552], ["Ga", 0.1677, 0.1682, 0.0563], ["Ga", 0.3343, 0.5005, 0.0554], ["Ga", 0.4997, 0.8332, 0.0554], ["Ga", 0.5003, 0.3346, 0.0555], ["Ga", 0.6662, 0.6665, 0.0551], ["Ga", 0.8324, 0.9999, 0.0556], ["Ga", 0.666, 0.1663, 0.0554], ["Ga", 0.8338, 0.5003, 0.0552], ["Ga", 0.0012, 0.8329, 0.056], ["Ga", 0.9999, 0.333, 0.0552], ["N", 0.0, 0.5, 0.0692], ["N", 0.1667, 0.8333, 0.0692], ["N", 0.0, 0.0, 0.0692], ["N", 0.1667, 0.3333, 0.0692], ["N", 0.3333, 0.6667, 0.0692], ["N", 0.3333, 0.1667, 0.0692], ["N", 0.5, 0.5, 0.0692], ["N", 0.6667, 0.8333, 0.0692], ["N", 0.5, 0.0, 0.0692], ["N", 0.6667, 0.3333, 0.0692], ["N", 0.8333, 0.6667, 0.0692], ["N", 0.8333, 0.1667, 0.0692], ["Ga", 0.0, 0.5, 0.111], ["Ga", 0.1667, 0.8333, 0.111], ["Ga", 0.0, 0.0, 0.111], ["Ga", 0.1667, 0.3333, 0.111], ["Ga", 0.3333, 0.6667, 0.111], ["Ga", 0.3333, 0.1667, 0.111], ["Ga", 0.5, 0.5, 0.111], ["Ga", 0.6667, 0.8333, 0.111], ["Ga", 0.5, 0.0, 0.111], ["Ga", 0.6667, 0.3333, 0.111], ["Ga", 0.8333, 0.6667, 0.111], ["Ga", 0.8333, 0.1667, 0.111], ["N", 0.1667, 0.6667, 0.1247], ["N", 0.3333, 1.0, 0.1247], ["N", 0.1667, 0.1667, 0.1247], ["N", 0.3333, 0.5, 0.1247], ["N", 0.5, 0.8333, 0.1247], ["N", 0.5, 0.3333, 0.1247], ["N", 0.6667, 0.6667, 0.1247], ["N", 0.8333, 1.0, 0.1247], ["N", 0.6667, 0.1667, 0.1247], ["N", 0.8333, 0.5, 0.1247], ["N", 0.0, 0.8333, 0.1247], ["N", 1.0, 0.3333, 0.1247], ["Ga", 0.1667, 0.6667, 0.1665], ["Ga", 0.3333, 1.0, 0.1665], ["Ga", 0.1667, 0.1667, 0.1665], ["Ga", 0.3333, 0.5, 0.1665], ["Ga", 0.5, 0.8333, 0.1665], ["Ga", 0.5, 0.3333, 0.1665], ["Ga", 0.6667, 0.6667, 0.1665], ["Ga", 0.8333, 1.0, 0.1665], ["Ga", 0.6667, 0.1667, 0.1665], ["Ga", 0.8333, 0.5, 0.1665], ["Ga", 0.0, 0.8333, 0.1665], ["Ga", 1.0, 0.3333, 0.1665], ["N", 0.0, 0.5, 0.1801], ["N", 0.1667, 0.8333, 0.1801], ["N", 0.0, 0.0, 0.1801], ["N", 0.1667, 0.3333, 0.1801], ["N", 0.3333, 0.6667, 0.1801], ["N", 0.3333, 0.1667, 0.1801], ["N", 0.5, 0.5, 0.1801], ["N", 0.6667, 0.8333, 0.1801], ["N", 0.5, 0.0, 0.1801], ["N", 0.6667, 0.3333, 0.1801], ["N", 0.8333, 0.6667, 0.1801], ["N", 0.8333, 0.1667, 0.1801], ["Ga", 0.0, 0.5, 0.222], ["Ga", 0.1667, 0.8333, 0.222], ["Ga", 0.0, 0.0, 0.222], ["Ga", 0.1667, 0.3333, 0.222], ["Ga", 0.3333, 0.6667, 0.222], ["Ga", 0.3333, 0.1667, 0.222], ["Ga", 0.5, 0.5, 0.222], ["Ga", 0.6667, 0.8333, 0.222], ["Ga", 0.5, 0.0, 0.222], ["Ga", 0.6667, 0.3333, 0.222], ["Ga", 0.8333, 0.6667, 0.222], ["Ga", 0.8333, 0.1667, 0.222], ["N", 0.1667, 0.6667, 0.2356], ["N", 0.3333, 1.0, 0.2356], ["N", 0.1667, 0.1667, 0.2356], ["N", 0.3333, 0.5, 0.2356], ["N", 0.5, 0.8333, 0.2356], ["N", 0.5, 0.3333, 0.2356], ["N", 0.6667, 0.6667, 0.2356], ["N", 0.8333, 1.0, 0.2356], ["N", 0.6667, 0.1667, 0.2356], ["N", 0.8333, 0.5, 0.2356], ["N", 0.0, 0.8333, 0.2356], ["N", 1.0, 0.3333, 0.2356], ["H", 0.3333, 1.0, 0.2574], ["H", 0.1667, 0.1667, 0.2574], ["H", 0.3333, 0.5, 0.2574], ["H", 0.5, 0.8333, 0.2574], ["H", 0.6667, 0.6667, 0.2574], ["H", 0.6667, 0.1667, 0.2574], ["H", 0.8333, 0.5, 0.2574], ["H", 0.0, 0.8333, 0.2574], ["H", 1.0, 0.3333, 0.2574], ["N", 0.2349, 0.3055, 0.8208], ["Zr", 0.0648, 0.8693, 0.7085], ["Al", 0.3256, 0.0082, 0.6525], ["O", 0.3467, 0.695, 0.6373], ["Al", 0.245, 0.4011, 0.6734], ["Al", 0.3387, 0.8133, 0.946], ["O", 0.426, 0.5069, 0.6709], ["N", 0.3474, 0.7822, 0.6915], ["O", 0.4646, 0.2829, 0.9095], ["Al", 0.4907, 0.3291, 0.9446], ["Zr", 0.996, 0.6694, 0.8795], ["O", 0.6849, 0.8505, 0.8403], ["O", 0.8584, 0.7122, 0.9616], ["O", 0.8365, 0.2059, 0.6414], ["N", 0.4288, 0.264, 0.7851], ["N", 0.4263, 0.0409, 0.7624], ["O", 0.8841, 0.7115, 0.8012], ["O", 0.7648, 0.872, 0.7746], ["O", 0.1389, 0.8751, 0.9009], ["Zr", 0.0352, 0.868, 0.9377], ["Al", 0.1478, 0.0215, 0.8829], ["O", 0.8023, 0.6405, 0.857], ["Zr", 0.8101, 0.3362, 0.9385], ["Al", 0.0712, 0.8213, 0.8109], ["O", 0.4884, 0.9693, 0.9596], ["O", 0.2032, 0.0977, 0.7388], ["N", 0.8415, 0.3583, 0.6868], ["Zr", 0.1122, 0.4664, 0.8505], ["Zr", 0.7746, 0.002, 0.807], ["O", 0.9678, 0.463, 0.9608], ["Zr", 0.8375, 0.5251, 0.6643], ["N", 0.6812, 0.1148, 0.7967], ["O", 0.9784, 0.1211, 0.8051], ["N", 0.1077, 0.1059, 0.9129], ["Al", 0.068, 0.7069, 0.7542], ["N", 0.5613, 0.8953, 0.7448], ["Zr", 0.6518, 0.184, 0.6686], ["O", 0.1922, 0.3378, 0.9598], ["O", 0.6645, 0.8367, 0.9596], ["O", 0.6425, 0.3298, 0.9599], ["Al", 0.3327, 0.1852, 0.706], ["O", 0.1328, 0.3082, 0.7565], ["Zr", 0.5474, 0.5417, 0.7058], ["Zr", 0.7427, 0.9568, 0.7184], ["Al", 0.3216, 0.6701, 0.8913], ["N", 0.9655, 0.2757, 0.8631], ["O", 0.9233, 0.4983, 0.8438], ["Al", 0.1429, 0.5695, 0.7817], ["O", 0.0802, 0.8021, 0.8467], ["O", 0.4644, 0.3502, 0.7171], ["N", 0.6373, 0.0195, 0.6926], ["O", 0.6762, 0.4289, 0.8087], ["O", 0.9173, 0.158, 0.7248], ["O", 0.2108, 0.8154, 0.7324], ["N", 0.5032, 0.5021, 0.9558], ["Zr", 0.6162, 0.2597, 0.7815], ["Zr", 0.4469, 0.4021, 0.8145], ["O", 0.1855, 0.8334, 0.9582], ["Al", 0.5248, 0.9676, 0.7791], ["O", 0.741, 0.3186, 0.7476], ["N", 0.1379, 0.479, 0.6882], ["O", 0.3193, 0.5098, 0.9078], ["Al", 0.1022, 0.1932, 0.7278], ["Al", 0.1485, 0.1191, 0.8305], ["O", 0.8382, 0.4545, 0.9021], ["N", 0.1922, 0.233, 0.6916], ["O", 0.4855, 0.146, 0.6961], ["Al", 0.4548, 0.2499, 0.8734], ["Zr", 0.9438, 0.1243, 0.8927], ["O", 0.1352, 0.3386, 0.6411], ["O", 0.6549, 0.6374, 0.7485], ["Al", 0.1105, 0.2919, 0.7937], ["O", 0.8395, 0.68, 0.6362], ["Al", 0.175, 0.1773, 0.9478], ["N", 0.7702, 0.1779, 0.9068], ["Al", 0.1402, 0.0956, 0.6633], ["Al", 0.8096, 0.7384, 0.7688], ["O", 0.47, 0.4067, 0.8589], ["Al", 0.5049, 0.7246, 0.8295], ["Zr", 0.2477, 0.6175, 0.722], ["O", 0.2829, 0.1246, 0.859], ["O", 0.045, 0.0205, 0.9651], ["Zr", 0.1767, 0.6769, 0.6604], ["N", 0.6022, 0.6461, 0.8974], ["O", 0.0126, 0.0206, 0.859], ["O", 0.2926, 0.1415, 0.6376], ["O", 0.4166, 0.5938, 0.727], ["N", 0.3774, 0.6219, 0.8566], ["N", 0.9197, 0.9275, 0.6988], ["N", 0.4954, 0.0158, 0.6417], ["Al", 0.2951, 0.0954, 0.7722], ["O", 0.1239, 0.7193, 0.7904], ["O", 0.7889, 0.1497, 0.9606], ["Zr", 0.6572, 0.9894, 0.9302], ["O", 0.0218, 0.697, 0.6843], ["O", 0.6375, 0.7821, 0.6909], ["O", 0.6758, 0.3567, 0.6409], ["O", 0.1981, 0.8457, 0.6363], ["O", 0.8794, 0.7467, 0.9088], ["O", 0.3074, 0.6376, 0.7678], ["Zr", 0.5177, 0.8414, 0.664], ["Zr", 0.9068, 0.3465, 0.7272], ["N", 0.3173, 0.6512, 0.9601], ["N", 0.1381, 0.6052, 0.8828], ["Zr", 0.7879, 0.3064, 0.8717], ["O", 0.5032, 0.8304, 0.8015], ["O", 0.9564, 0.7712, 0.7478], ["N", 0.2274, 0.0094, 0.6845], ["O", 0.9916, 0.9921, 0.641], ["O", 0.5185, 0.6071, 0.8041], ["O", 0.7397, 0.612, 0.6863], ["Zr", 0.5169, 0.7025, 0.7644], ["Al", 0.4404, 0.5231, 0.88], ["O", 0.0865, 0.4358, 0.8055], ["Zr", 0.7632, 0.7851, 0.8749], ["Zr", 0.8064, 0.808, 0.6644], ["Al", 0.8185, 0.5635, 0.826], ["O", 0.593, 0.2314, 0.8604], ["O", 0.4217, 0.8266, 0.9118], ["Zr", 0.6851, 0.6897, 0.9371], ["Zr", 0.4399, 0.9653, 0.7204], ["Al", 0.985, 0.3603, 0.6585], ["N", 0.7814, 0.9341, 0.9064], ["Al", 0.3318, 0.5076, 0.9458], ["N", 0.0017, 0.5174, 0.6391], ["N", 0.0483, 0.5357, 0.7468], ["O", 0.1612, 0.0034, 0.8014], ["O", 0.3347, 0.1935, 0.9615], ["O", 0.6721, 0.8376, 0.6372]]}, "structure_after_r2scan": {"lattice_angstrom": [[9.567, 5.524, 0.0], [-9.567, 5.524, 0.0], [0.0, 0.0, 46.805]], "sites_fractional": [["Ga", 0.9993, 0.5023, 0.5995], ["Ga", 0.1689, 0.8348, 0.5976], ["Ga", 0.9986, 0.9998, 0.6014], ["Ga", 0.1598, 0.3333, 0.6015], ["Ga", 0.3352, 0.6721, 0.5984], ["Ga", 0.3263, 0.1652, 0.5991], ["Ga", 0.4995, 0.5016, 0.5939], ["Ga", 0.6679, 0.837, 0.5981], ["Ga", 0.5004, 0.0032, 0.6014], ["Ga", 0.6682, 0.3353, 0.6013], ["Ga", 0.8365, 0.6684, 0.5975], ["Ga", 0.8333, 0.1711, 0.6022], ["N", 0.1672, 0.6673, 0.5847], ["N", 0.3354, 0.0041, 0.5851], ["N", 0.1621, 0.1692, 0.5864], ["N", 0.3306, 0.4995, 0.5868], ["N", 0.5021, 0.8379, 0.5854], ["N", 0.4984, 0.3329, 0.587], ["N", 0.6666, 0.6679, 0.5851], ["N", 0.8353, 0.0048, 0.5867], ["N", 0.667, 0.1693, 0.5867], ["N", 0.831, 0.4994, 0.5852], ["N", 0.0022, 0.8373, 0.5854], ["N", 0.9984, 0.3346, 0.5859], ["Ga", 0.166, 0.6664, 0.5436], ["Ga", 0.3344, 0.0004, 0.544], ["Ga", 0.1653, 0.1668, 0.5446], ["Ga", 0.3308, 0.4993, 0.5438], ["Ga", 0.5003, 0.835, 0.544], ["Ga", 0.5003, 0.3315, 0.5439], ["Ga", 0.6679, 0.6681, 0.5431], ["Ga", 0.8347, 0.0023, 0.5447], ["Ga", 0.6671, 0.1667, 0.545], ["Ga", 0.8331, 0.4992, 0.544], ["Ga", 0.001, 0.8349, 0.5439], ["Ga", 0.9991, 0.333, 0.5446], ["N", 0.0, 0.5, 0.5303], ["N", 0.1667, 0.8333, 0.5303], ["N", 0.0, 0.0, 0.5303], ["N", 0.1667, 0.3333, 0.5303], ["N", 0.3333, 0.6667, 0.5303], ["N", 0.3333, 0.1667, 0.5303], ["N", 0.5, 0.5, 0.5303], ["N", 0.6667, 0.8333, 0.5303], ["N", 0.5, 0.0, 0.5303], ["N", 0.6667, 0.3333, 0.5303], ["N", 0.8333, 0.6667, 0.5303], ["N", 0.8333, 0.1667, 0.5303], ["Ga", 0.0, 0.5, 0.4885], ["Ga", 0.1667, 0.8333, 0.4885], ["Ga", 0.0, 0.0, 0.4885], ["Ga", 0.1667, 0.3333, 0.4885], ["Ga", 0.3333, 0.6667, 0.4885], ["Ga", 0.3333, 0.1667, 0.4885], ["Ga", 0.5, 0.5, 0.4885], ["Ga", 0.6667, 0.8333, 0.4885], ["Ga", 0.5, 0.0, 0.4885], ["Ga", 0.6667, 0.3333, 0.4885], ["Ga", 0.8333, 0.6667, 0.4885], ["Ga", 0.8333, 0.1667, 0.4885], ["N", 0.1667, 0.6667, 0.4748], ["N", 0.3333, 1.0, 0.4748], ["N", 0.1667, 0.1667, 0.4748], ["N", 0.3333, 0.5, 0.4748], ["N", 0.5, 0.8333, 0.4748], ["N", 0.5, 0.3333, 0.4748], ["N", 0.6667, 0.6667, 0.4748], ["N", 0.8333, 1.0, 0.4748], ["N", 0.6667, 0.1667, 0.4748], ["N", 0.8333, 0.5, 0.4748], ["N", 0.0, 0.8333, 0.4748], ["N", 1.0, 0.3333, 0.4748], ["Ga", 0.1667, 0.6667, 0.433], ["Ga", 0.3333, 1.0, 0.433], ["Ga", 0.1667, 0.1667, 0.433], ["Ga", 0.3333, 0.5, 0.433], ["Ga", 0.5, 0.8333, 0.433], ["Ga", 0.5, 0.3333, 0.433], ["Ga", 0.6667, 0.6667, 0.433], ["Ga", 0.8333, 1.0, 0.433], ["Ga", 0.6667, 0.1667, 0.433], ["Ga", 0.8333, 0.5, 0.433], ["Ga", 0.0, 0.8333, 0.433], ["Ga", 1.0, 0.3333, 0.433], ["N", 0.0, 0.5, 0.4193], ["N", 0.1667, 0.8333, 0.4193], ["N", 0.0, 0.0, 0.4193], ["N", 0.1667, 0.3333, 0.4193], ["N", 0.3333, 0.6667, 0.4193], ["N", 0.3333, 0.1667, 0.4193], ["N", 0.5, 0.5, 0.4193], ["N", 0.6667, 0.8333, 0.4193], ["N", 0.5, 0.0, 0.4193], ["N", 0.6667, 0.3333, 0.4193], ["N", 0.8333, 0.6667, 0.4193], ["N", 0.8333, 0.1667, 0.4193], ["Ga", 0.0, 0.5, 0.3775], ["Ga", 0.1667, 0.8333, 0.3775], ["Ga", 0.0, 0.0, 0.3775], ["Ga", 0.1667, 0.3333, 0.3775], ["Ga", 0.3333, 0.6667, 0.3775], ["Ga", 0.3333, 0.1667, 0.3775], ["Ga", 0.5, 0.5, 0.3775], ["Ga", 0.6667, 0.8333, 0.3775], ["Ga", 0.5, 0.0, 0.3775], ["Ga", 0.6667, 0.3333, 0.3775], ["Ga", 0.8333, 0.6667, 0.3775], ["Ga", 0.8333, 0.1667, 0.3775], ["N", 0.1667, 0.6667, 0.3638], ["N", 0.3333, 1.0, 0.3638], ["N", 0.1667, 0.1667, 0.3638], ["N", 0.3333, 0.5, 0.3638], ["N", 0.5, 0.8333, 0.3638], ["N", 0.5, 0.3333, 0.3638], ["N", 0.6667, 0.6667, 0.3638], ["N", 0.8333, 1.0, 0.3638], ["N", 0.6667, 0.1667, 0.3638], ["N", 0.8333, 0.5, 0.3638], ["N", 0.0, 0.8333, 0.3638], ["N", 1.0, 0.3333, 0.3638], ["H", 0.3333, 1.0, 0.342], ["H", 0.1667, 0.1667, 0.342], ["H", 0.3333, 0.5, 0.342], ["H", 0.5, 0.8333, 0.342], ["H", 0.6667, 0.6667, 0.342], ["H", 0.6667, 0.1667, 0.342], ["H", 0.8333, 0.5, 0.342], ["H", 0.0, 0.8333, 0.342], ["H", 1.0, 0.3333, 0.342], ["Ga", 0.0006, 0.4965, 0.999], ["Ga", 0.1699, 0.8297, 0.9995], ["Ga", 0.0023, 0.9984, 0.0033], ["Ga", 0.1684, 0.3328, 0.0002], ["Ga", 0.3315, 0.6606, 0.9991], ["Ga", 0.3337, 0.1661, 0.0015], ["Ga", 0.5018, 0.4999, 0.9978], ["Ga", 0.6635, 0.8312, 0.9999], ["Ga", 0.5003, 0.996, 0.9985], ["Ga", 0.6649, 0.3323, 0.0007], ["Ga", 0.8375, 0.6696, 0.0007], ["Ga", 0.8293, 0.1614, 0.9994], ["N", 0.1642, 0.6627, 0.0137], ["N", 0.3347, 0.9987, 0.0129], ["N", 0.1688, 0.1682, 0.0149], ["N", 0.3355, 0.4965, 0.0138], ["N", 0.4988, 0.8311, 0.0139], ["N", 0.5007, 0.3341, 0.0138], ["N", 0.6674, 0.6659, 0.0131], ["N", 0.8326, 0.997, 0.0135], ["N", 0.6638, 0.1647, 0.0134], ["N", 0.8331, 0.4994, 0.0131], ["N", 0.0056, 0.8321, 0.0145], ["N", 0.999, 0.3279, 0.013], ["Ga", 0.1663, 0.666, 0.0551], ["Ga", 0.3338, 0.9994, 0.055], ["Ga", 0.1675, 0.168, 0.0561], ["Ga", 0.3341, 0.4999, 0.0551], ["Ga", 0.4996, 0.833, 0.0551], ["Ga", 0.5004, 0.3344, 0.0554], ["Ga", 0.6662, 0.6663, 0.055], ["Ga", 0.8325, 0.9996, 0.0554], ["Ga", 0.6657, 0.1659, 0.0551], ["Ga", 0.8336, 0.5001, 0.0551], ["Ga", 0.0012, 0.8326, 0.0559], ["Ga", 0.0001, 0.3326, 0.0549], ["N", 0.0, 0.5, 0.0692], ["N", 0.1667, 0.8333, 0.0692], ["N", 0.0, 0.0, 0.0692], ["N", 0.1667, 0.3333, 0.0692], ["N", 0.3333, 0.6667, 0.0692], ["N", 0.3333, 0.1667, 0.0692], ["N", 0.5, 0.5, 0.0692], ["N", 0.6667, 0.8333, 0.0692], ["N", 0.5, 0.0, 0.0692], ["N", 0.6667, 0.3333, 0.0692], ["N", 0.8333, 0.6667, 0.0692], ["N", 0.8333, 0.1667, 0.0692], ["Ga", 0.0, 0.5, 0.111], ["Ga", 0.1667, 0.8333, 0.111], ["Ga", 0.0, 0.0, 0.111], ["Ga", 0.1667, 0.3333, 0.111], ["Ga", 0.3333, 0.6667, 0.111], ["Ga", 0.3333, 0.1667, 0.111], ["Ga", 0.5, 0.5, 0.111], ["Ga", 0.6667, 0.8333, 0.111], ["Ga", 0.5, 0.0, 0.111], ["Ga", 0.6667, 0.3333, 0.111], ["Ga", 0.8333, 0.6667, 0.111], ["Ga", 0.8333, 0.1667, 0.111], ["N", 0.1667, 0.6667, 0.1247], ["N", 0.3333, 1.0, 0.1247], ["N", 0.1667, 0.1667, 0.1247], ["N", 0.3333, 0.5, 0.1247], ["N", 0.5, 0.8333, 0.1247], ["N", 0.5, 0.3333, 0.1247], ["N", 0.6667, 0.6667, 0.1247], ["N", 0.8333, 1.0, 0.1247], ["N", 0.6667, 0.1667, 0.1247], ["N", 0.8333, 0.5, 0.1247], ["N", 0.0, 0.8333, 0.1247], ["N", 1.0, 0.3333, 0.1247], ["Ga", 0.1667, 0.6667, 0.1665], ["Ga", 0.3333, 1.0, 0.1665], ["Ga", 0.1667, 0.1667, 0.1665], ["Ga", 0.3333, 0.5, 0.1665], ["Ga", 0.5, 0.8333, 0.1665], ["Ga", 0.5, 0.3333, 0.1665], ["Ga", 0.6667, 0.6667, 0.1665], ["Ga", 0.8333, 1.0, 0.1665], ["Ga", 0.6667, 0.1667, 0.1665], ["Ga", 0.8333, 0.5, 0.1665], ["Ga", 0.0, 0.8333, 0.1665], ["Ga", 1.0, 0.3333, 0.1665], ["N", 0.0, 0.5, 0.1801], ["N", 0.1667, 0.8333, 0.1801], ["N", 0.0, 0.0, 0.1801], ["N", 0.1667, 0.3333, 0.1801], ["N", 0.3333, 0.6667, 0.1801], ["N", 0.3333, 0.1667, 0.1801], ["N", 0.5, 0.5, 0.1801], ["N", 0.6667, 0.8333, 0.1801], ["N", 0.5, 0.0, 0.1801], ["N", 0.6667, 0.3333, 0.1801], ["N", 0.8333, 0.6667, 0.1801], ["N", 0.8333, 0.1667, 0.1801], ["Ga", 0.0, 0.5, 0.222], ["Ga", 0.1667, 0.8333, 0.222], ["Ga", 0.0, 0.0, 0.222], ["Ga", 0.1667, 0.3333, 0.222], ["Ga", 0.3333, 0.6667, 0.222], ["Ga", 0.3333, 0.1667, 0.222], ["Ga", 0.5, 0.5, 0.222], ["Ga", 0.6667, 0.8333, 0.222], ["Ga", 0.5, 0.0, 0.222], ["Ga", 0.6667, 0.3333, 0.222], ["Ga", 0.8333, 0.6667, 0.222], ["Ga", 0.8333, 0.1667, 0.222], ["N", 0.1667, 0.6667, 0.2356], ["N", 0.3333, 1.0, 0.2356], ["N", 0.1667, 0.1667, 0.2356], ["N", 0.3333, 0.5, 0.2356], ["N", 0.5, 0.8333, 0.2356], ["N", 0.5, 0.3333, 0.2356], ["N", 0.6667, 0.6667, 0.2356], ["N", 0.8333, 1.0, 0.2356], ["N", 0.6667, 0.1667, 0.2356], ["N", 0.8333, 0.5, 0.2356], ["N", 0.0, 0.8333, 0.2356], ["N", 1.0, 0.3333, 0.2356], ["H", 0.3333, 1.0, 0.2574], ["H", 0.1667, 0.1667, 0.2574], ["H", 0.3333, 0.5, 0.2574], ["H", 0.5, 0.8333, 0.2574], ["H", 0.6667, 0.6667, 0.2574], ["H", 0.6667, 0.1667, 0.2574], ["H", 0.8333, 0.5, 0.2574], ["H", 0.0, 0.8333, 0.2574], ["H", 1.0, 0.3333, 0.2574], ["N", 0.2271, 0.2933, 0.8219], ["Zr", 0.0647, 0.86, 0.7092], ["Al", 0.3262, 0.0001, 0.6529], ["O", 0.3447, 0.6871, 0.6374], ["Al", 0.2413, 0.3883, 0.6736], ["Al", 0.3361, 0.8042, 0.9453], ["O", 0.4221, 0.4924, 0.6706], ["N", 0.3454, 0.7692, 0.6917], ["O", 0.4612, 0.2735, 0.9097], ["Al", 0.4917, 0.3242, 0.9445], ["Zr", 0.9966, 0.6539, 0.8791], ["O", 0.6823, 0.8295, 0.8399], ["O", 0.8575, 0.7088, 0.9617], ["O", 0.8364, 0.1975, 0.6414], ["N", 0.425, 0.2434, 0.7868], ["N", 0.4227, 0.0235, 0.7627], ["O", 0.8804, 0.6958, 0.8013], ["O", 0.7651, 0.8593, 0.774], ["O", 0.1392, 0.8584, 0.9009], ["Zr", 0.036, 0.8612, 0.9369], ["Al", 0.147, 0.0019, 0.8819], ["O", 0.801, 0.6231, 0.8569], ["Zr", 0.8098, 0.3261, 0.9385], ["Al", 0.0679, 0.8057, 0.8109], ["O", 0.4852, 0.9607, 0.9592], ["O", 0.2002, 0.0815, 0.7388], ["N", 0.8389, 0.348, 0.6867], ["Zr", 0.1148, 0.4469, 0.8499], ["Zr", 0.7709, 0.9834, 0.8073], ["O", 0.9648, 0.4562, 0.9612], ["Zr", 0.8342, 0.5137, 0.6645], ["N", 0.6785, 0.0953, 0.7966], ["O", 0.9778, 0.1016, 0.8062], ["N", 0.1056, 0.083, 0.9129], ["Al", 0.066, 0.6926, 0.7543], ["N", 0.5551, 0.8771, 0.7449], ["Zr", 0.6499, 0.1719, 0.6698], ["O", 0.1918, 0.3284, 0.9593], ["O", 0.6625, 0.8301, 0.9599], ["O", 0.6431, 0.3249, 0.9598], ["Al", 0.3298, 0.1715, 0.7062], ["O", 0.1272, 0.2887, 0.757], ["Zr", 0.5428, 0.5269, 0.7057], ["Zr", 0.7404, 0.9418, 0.7191], ["Al", 0.3206, 0.6565, 0.8906], ["N", 0.9664, 0.2589, 0.8635], ["O", 0.922, 0.4822, 0.8438], ["Al", 0.1362, 0.5514, 0.7817], ["O", 0.0786, 0.7904, 0.8468], ["O", 0.4616, 0.3363, 0.7172], ["N", 0.6368, 0.0071, 0.693], ["O", 0.6781, 0.4119, 0.8082], ["O", 0.9141, 0.1427, 0.7248], ["O", 0.2083, 0.7996, 0.7324], ["N", 0.5037, 0.4972, 0.9559], ["Zr", 0.614, 0.2419, 0.7824], ["Zr", 0.4368, 0.3826, 0.815], ["O", 0.185, 0.8269, 0.9584], ["Al", 0.521, 0.9496, 0.7793], ["O", 0.738, 0.2965, 0.7477], ["N", 0.1347, 0.4669, 0.6883], ["O", 0.3195, 0.4978, 0.9077], ["Al", 0.0982, 0.1773, 0.7279], ["Al", 0.1354, 0.1023, 0.8297], ["O", 0.8393, 0.4408, 0.902], ["N", 0.1886, 0.2201, 0.6919], ["O", 0.4818, 0.1313, 0.6964], ["Al", 0.4529, 0.2354, 0.8737], ["Zr", 0.9417, 0.1058, 0.8928], ["O", 0.1339, 0.3302, 0.641], ["O", 0.653, 0.624, 0.7482], ["Al", 0.1035, 0.2749, 0.7939], ["O", 0.837, 0.67, 0.6362], ["Al", 0.1762, 0.1675, 0.9471], ["N", 0.7718, 0.1647, 0.907], ["Al", 0.1391, 0.0845, 0.6634], ["Al", 0.8077, 0.7243, 0.7687], ["O", 0.4681, 0.3914, 0.8588], ["Al", 0.5025, 0.7058, 0.8292], ["Zr", 0.2444, 0.6031, 0.7223], ["O", 0.2819, 0.1111, 0.8589], ["O", 0.0465, 0.0139, 0.9651], ["Zr", 0.1748, 0.6683, 0.6611], ["N", 0.6025, 0.6307, 0.8973], ["O", 0.0087, 0.0026, 0.8595], ["O", 0.2916, 0.1326, 0.6378], ["O", 0.4119, 0.5772, 0.7269], ["N", 0.3758, 0.6044, 0.8565], ["N", 0.9161, 0.9123, 0.6995], ["N", 0.495, 0.0074, 0.642], ["Al", 0.2917, 0.0779, 0.7726], ["O", 0.1202, 0.7027, 0.7905], ["O", 0.7872, 0.142, 0.9608], ["Zr", 0.6538, 0.979, 0.9299], ["O", 0.019, 0.688, 0.6843], ["O", 0.6347, 0.7693, 0.6909], ["O", 0.6739, 0.3474, 0.641], ["O", 0.1982, 0.8378, 0.6365], ["O", 0.8795, 0.7344, 0.9086], ["O", 0.3011, 0.6158, 0.7681], ["Zr", 0.516, 0.8298, 0.6644], ["Zr", 0.9043, 0.3312, 0.7273], ["N", 0.3158, 0.6429, 0.96], ["N", 0.137, 0.5873, 0.8817], ["Zr", 0.7896, 0.2928, 0.8716], ["O", 0.5019, 0.8126, 0.8014], ["O", 0.955, 0.7575, 0.748], ["N", 0.2251, 0.9982, 0.6844], ["O", 0.9902, 0.983, 0.6411], ["O", 0.515, 0.5886, 0.8036], ["O", 0.7352, 0.5992, 0.686], ["Zr", 0.512, 0.6842, 0.7645], ["Al", 0.4403, 0.5085, 0.8802], ["O", 0.0751, 0.4153, 0.805], ["Zr", 0.7619, 0.7677, 0.8746], ["Zr", 0.804, 0.7965, 0.6648], ["Al", 0.8168, 0.5461, 0.8259], ["O", 0.5928, 0.2175, 0.8613], ["O", 0.419, 0.8142, 0.9113], ["Zr", 0.6862, 0.6859, 0.9367], ["Zr", 0.437, 0.9508, 0.7212], ["Al", 0.9831, 0.3513, 0.6587], ["N", 0.7762, 0.917, 0.9067], ["Al", 0.3316, 0.4999, 0.9455], ["N", 0.0014, 0.5091, 0.6393], ["N", 0.044, 0.5211, 0.7467], ["O", 0.1555, 0.987, 0.8012], ["O", 0.3365, 0.1888, 0.9616], ["O", 0.6701, 0.8272, 0.6372]]}, "definitions": "The barrier for holes is the channel's valence edge less the insulator's, and that for electrons is the insulator's conduction edge less the channel's. By our own rule, the glass's valence edge passes over one filled level for every 20 anions, which in oxides usually puts it 0.2 to 0.7 eV under the highest, and with nitrogen can put it further. Its conduction edge passes over up to as many empty levels that are spread over fewer than ten atoms.", "run_times": ["r²SCAN and HSE06 on the channel's crystal (4 atoms): 11 s on 16 vCPUs (Intel Xeon).", "melt, quench and vibrations of the glass with PET-MAD, 6 runs (111 atoms): 904 to 1,406 s each on 4 vCPUs (Intel Xeon).", "r²SCAN relaxation of the glass in the DFT code, 6 runs (111 atoms): 122 to 848 s each on 16 vCPUs (AMD EPYC, Intel Xeon).", "levels of the glass in the DFT code, once with HSE06 and twice with dielectric-dependent PBE0, 6 runs (111 atoms): 263 to 396 s each on 16 vCPUs (AMD EPYC, Intel Xeon).", "melt and quench of the insulator on the channel with PET-MAD, 10 runs (297 atoms): 745 to 3,485 s each on 16 vCPUs (AMD EPYC, Intel Xeon).", "r²SCAN relaxation of the stack in the DFT code, 10 runs (387 atoms): 355 to 824 s each on 16 vCPUs (AMD EPYC, Intel Xeon)."]}